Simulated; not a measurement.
{"series": "F going under C54-TiSi₂(111)", "what_changes": "the coverage", "about": "These values are gathered from the members' own records, and the series may have further members that aren't given here. A pair of members is compared in the methods that have both. The methods disagree on it if two put it in opposite orders, each by more than any stated margin, and it's otherwise too close to tell if one is within that margin. Signs are counted likewise. A percentage is null where the mean size is within the margin. Agreement between methods doesn't show that they're right.", "quantities": [{"quantity": "the shallow state's energy over that on the face, in eV"}, {"quantity": "the deep state's energy over that on the face, in eV"}, {"quantity": "the barrier from the face to the shallow state, in eV"}, {"quantity": "the barrier from the shallow state to the deep state, in eV", "methods_and_checks": ["Plane-wave PAW DFT in VASP 6.6.1, with its usual datasets at 450 eV. rev-vdW-DF2 made the structures, from the proposals of the learned potential PET-MAD. RPBE, BEEF-vdW and r²SCAN+rVV10 are single points on those, with all lengths scaled to each one's own lattice. The face is an ideal one, in a small cell with no other defect, and energies are electronic unless they say otherwise. The shallow zone is the first 2 to 3 Å under the face, and the deep one the next as many. The values are for one atom going under, while any others stay on the face. Our check against measurements, mostly quoted ones, had only lone atoms in pure metals, with no halogen and only two on a lattice site. It added the interstitials' zero-point energies. For the deepest H's energy against the enthalpy of solution in the bulk, in 14 cases (H), rev-vdW-DF2 was off by a mean 0.11 eV (24% of their mean size), and by 21% in the changes between them, which met our mark. The first figure is 42% in RPBE, 52% in BEEF-vdW and 23% in r²SCAN+rVV10. For the face's state against the deepest, beside the enthalpy of segregation, in 15 cases (C, S, Si and H), rev-vdW-DF2 was off by a mean 0.29 eV (23% of their mean size), and by 56% in the changes between them, which missed our mark. The first figure is 25% in RPBE, 25% in BEEF-vdW and 30% in r²SCAN+rVV10. Those on a lattice site were off by 0.70 eV (50%) and 0.75 eV (79%), against measurements that we had marked beforehand as weak. For the barriers against measured ones, most of which are of diffusion in the bulk and were set beside the inner hop's, in 15 cases (C, H, N and O), rev-vdW-DF2 was off by a mean 0.24 eV (18% of their mean size), and by 34% in the changes between them, which missed our mark. The first figure is 17% in RPBE, 19% in BEEF-vdW and 19% in r²SCAN+rVV10."], "members": [{"member": "4.4 on each nm²", "note": "The state on the face isn't the lowest that was found. A structure with a further guest on another site lies 0.44 eV lower, in rev-vdW-DF2 on the structures' mesh, and such structures weren't sought for themselves. The top before the shallow state may be too high, as another route couldn't be settled in DFT. Its proposed saddle didn't converge. The top before the deep state may be too high, as another route couldn't be settled in DFT. Its proposed saddle didn't converge.", "rev-vdW-DF2": 0.38, "RPBE": 0.31, "BEEF-vdW": 0.36, "r²SCAN+rVV10": 0.42}, {"member": "10.3 on each nm²", "note": "The layer has rebuilt the face, with one of the film's atoms 1.6 Å off its clean site. The film's sites are counted from that form, and other such forms may be lower. The deep state isn't the lowest that was found. A structure with one of the film's atoms moved by over 1.5 Å lies 0.61 eV lower, in rev-vdW-DF2 on the structures' mesh, and such structures weren't sought for themselves. The top before the shallow state has a whole plane of the film shifted sideways by 0.4 Å, so its energy may depend on the slab's size.", "rev-vdW-DF2": 0.4, "RPBE": 0.33, "BEEF-vdW": 0.35, "r²SCAN+rVV10": 0.4}], "agreement": {"margin": 0.05, "all methods": {"on_each_member's_sign": {"agree": 2, "disagree": 0}, "on_each_pair's_order": {"agree": 0, "disagree": 0, "too_close_to_tell": 1}}, "RPBE against rev-vdW-DF2": {"on_each_member's_sign": {"agree": 2, "disagree": 0}, "on_each_pair's_order": {"agree": 0, "disagree": 0, "too_close_to_tell": 1}, "mean_difference": -0.07, "mean_absolute_difference_as_percent_of_the_mean_size": 17.9, "mean_absolute_difference_in_changes_between_members_as_percent_of_their_mean_size": null}, "BEEF-vdW against rev-vdW-DF2": {"on_each_member's_sign": {"agree": 2, "disagree": 0}, "on_each_pair's_order": {"agree": 0, "disagree": 0, "too_close_to_tell": 1}, "mean_difference": -0.035, "mean_absolute_difference_as_percent_of_the_mean_size": 9.0, "mean_absolute_difference_in_changes_between_members_as_percent_of_their_mean_size": null}, "r²SCAN+rVV10 against rev-vdW-DF2": {"on_each_member's_sign": {"agree": 2, "disagree": 0}, "on_each_pair's_order": {"agree": 0, "disagree": 0, "too_close_to_tell": 1}, "mean_difference": 0.02, "mean_absolute_difference_as_percent_of_the_mean_size": 5.1, "mean_absolute_difference_in_changes_between_members_as_percent_of_their_mean_size": null}}}]}